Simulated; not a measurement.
{"formula": "SbB3O6", "space_group": "C2", "property": "effective masses", "method": {"name": "r²SCAN without spin–orbit coupling or phonons, as the bare bands' conductivity masses, averaged over each edge's carriers at 300 K", "program": "The DFT code and BoltzTraP2 26.3.1", "known_error": "In our tests against HSE06 with spin–orbit coupling, r²SCAN's mean masses were 8% off for the electrons of 12 semiconductors and 13% off for the holes of nine, which were mostly too light."}, "notes": ["A carrier's mass is the harmonic mean over directions.", "The distance to the next band is the least at one k-point, among the states within 0.1 eV of the edge.", "Spin–orbit coupling on its heavy atoms can change the masses markedly.", "Coordinates of k are in the reciprocal axes of the conventional cell.", "The remaining notes are on the crystal's structure and ground state.", "The gap in r²SCAN is typically 20 to 30% too narrow, by our tests."], "structure": {"cell": {"a": 7.122, "b": 5.015, "c": 6.42, "beta": 105.61}, "sites": [["Sb", "2a", 0, 0, 0], ["B", "2b", 0, 0.7339, 0.5], ["B", "4c", 0.2454, 0.578, 0.302], ["O", "4c", 0.0932, 0.9132, 0.6876], ["O", "4c", 0.1481, 0.567, 0.4537], ["O", "4c", 0.1983, 0.7258, 0.1166]], "relaxed_in": "r²SCAN", "starting_structure": "a calculated one, made by putting other elements into a structure from the Materials Project or the Crystallography Open Database and relaxing it with the learned potential PET-OMat"}, "values": {"electron_mass_mₑ": 0.91, "electron_masses_by_direction_mₑ": {"at 4° from the normal to the ab plane": 0.61, "at 4° from a": 1.1, "along b": 1.3}, "electron_density_of_states_mass_mₑ": 0.93, "effective_density_of_conduction_states_at_300_K_per_cm3": 2.3e+19, "conduction_bottom_at": "zone-boundary point k = (0, 0, 0.5)", "distance_to_the_next_conduction_band_eV": 1.77, "hole_mass_mₑ": 2.9, "hole_masses_by_direction_mₑ": {"at 6° from a": 1.7, "along b": 2.9, "at 6° from the normal to the ab plane": 13}, "hole_density_of_states_mass_mₑ": 3.8, "effective_density_of_valence_states_at_300_K_per_cm3": 1.8e+20, "valence_top_at": "zone-boundary point k = (1, 0, −0.5)", "distance_to_the_next_valence_band_eV": 0.75}, "ground_state": {"method": "r²SCAN", "program": "dft", "energy_above_hull_meV_per_atom": 0, "magnetic_order": "none"}, "run_times": {"this_property": ["r²SCAN single point with band energies (10 atoms, 96 k-points, bands at 141 k-points): 24 s on 4 vCPUs (Intel Xeon).", "r²SCAN single point with band energies, 4 runs (10 atoms, 96 k-points): from 7 s (bands at 290 k-points) to 9 s (bands at 320 k-points) on 16 vCPUs, summing to 31 s.", "BoltzTraP2, band interpolation and Boltzmann transport (10 atoms, 2 bands, 626 irreducible k-points): 12 s on 4 vCPUs (AMD EPYC).", "Together these used 11 vCPU-minutes."]}}